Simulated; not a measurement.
{"formula": "La2CoGe3", "space_group": "Fmmm", "property": "relaxed structure and formation energy", "method": {"name": "r²SCAN", "program": "dft", "known_error": "On magnetic metals in our tests, it missed measured formation enthalpies by 0.08 eV per atom and volumes by 2% on average. Its competing phases and elements may have used any of our builds. Put on one zero, their energies agreed within 0.13 meV per atom in nine of ten, but about one magnetic run in fifty ended in another state."}, "notes": ["A learned potential took the relaxation's first steps, and DFT finished it. No distortion of lower symmetry was looked for, except any that an order of spins or orbitals brings, so the crystal may be unstable against one.", "The hull is built from a list of measured and predicted phases of these elements, in the same method. Most of those were relaxed by a learned potential and then loosely by DFT, which in a few left the potential's cell as it was.", "In our tests the cohesive energies of 22 transition metals missed by 0.4 eV per atom on average, and a compound carries its elements' errors in proportion.", "A label such as La1 counts that element's sites, in the structure's order.", "The formation energy is relative to double hcp La, ferromagnetic fcc Co (lower in r²SCAN than its usual form) and diamond Ge.", "Our list of phases has no other structure of this formula, so none was compared.", "r²SCAN puts the magnetic metals Cr, Fe and Co too low in energy beside many of their compounds, so one that has been made can seem unstable, most of all where that element is among its competing phases. In our tests, the formation energies of CoSb, Co₂P, Zr₂Co, HfCo₂, FeGe, FeSi and Cr₃Si lay about 0.1 to 0.2 eV per atom above measured ones, but those of Pt's alloys with Cr or Fe (CrPt₃, FePt, FePt₃ and Fe₃Pt) lay about as far below.", "r²SCAN can give a metal moments that are too large, or that the real one lacks, and can choose the wrong order."], "caution": "Some of these results are doubtful; see the notes after them.", "values": {"formation_energy_eV_per_atom": -0.743, "energy_above_hull_meV_per_atom": 8, "cohesive_energy_eV_per_atom": 4.78, "band_gap_eV": 0.0, "states_at_fermi_level_per_eV_per_atom": 0.21, "unenhanced_sommerfeld_coefficient_mJ_per_K2_per_mol_of_atoms": 0.49, "density_g_per_cm3": 6.81, "volume_Å3_per_atom": 22.54, "magnetic_order": "antiferromagnetic", "kind_of_order_is_decided_in_this_method": true, "net_moment_μB_per_formula_unit": 0.0, "dimensions_of_bonding": 3, "is_polar": false, "nearest_neighbours_Å": {"Co–Ge": 2.3, "La–Co": 3.21, "La–Ge": 3.23}, "neighbours": {"La1": "8 Ge (4 at 3.23 and 4 at 3.24 Å) and 4 Co at 3.32 Å", "La2": "2 Co at 3.21 Å and 10 Ge (4 at 3.26, 4 at 3.34 and 2 at 3.37 Å)", "Co": "3 Ge (2 at 2.30 and 1 at 2.38 Å) and 6 La (2 at 3.21 and 4 at 3.32 Å)", "Ge1": "1 Co at 2.38 Å, 2 Ge at 2.55 Å and 6 La (4 at 3.23 and 2 at 3.37 Å)", "Ge2": "1 Co at 2.30 Å, 2 Ge at 2.52 and 2.55 Å and 6 La (2 at 3.24, 2 at 3.26 and 2 at 3.34 Å)"}, "lowest_mixture_of_other_formulas": [{"formula": "LaCoGe2", "space_group": "Cmcm", "share_of_atoms": 0.667, "formation_energy_eV_per_atom": -0.655, "structure_is_from": "the Materials Project"}, {"formula": "LaGe", "space_group": "Cmcm", "share_of_atoms": 0.333, "formation_energy_eV_per_atom": -0.942, "structure_is_from": "the Materials Project"}], "energy_above_that_mixture_meV_per_atom": 8}, "structure": {"cell": {"a": 8.459, "b": 8.789, "c": 14.552}, "sites": [["La", "8f", 0.25, 0.25, 0.25], ["La", "8h", 0, 0.2509, 0], ["Co", "8i", 0, 0, 0.1599], ["Ge", "8i", 0, 0, 0.3236], ["Ge", "16n", 0.2414, 0, 0.0866]], "relaxed_in": "r²SCAN", "before_relaxation": {"source": "a calculated one from the Alexandria database", "space_group": "Fmmm", "cell": {"a": 8.471, "b": 8.683, "c": 14.593}, "sites": [["La", "8f", 0.25, 0.25, 0.25], ["La", "8h", 0, 0.2488, 0], ["Co", "8i", 0, 0, 0.1657], ["Ge", "8i", 0, 0, 0.3258], ["Ge", "16n", 0.2397, 0, 0.087]]}}, "repeats": [{"of": "relaxation and ground state", "report": ["It gave no result. It was stopped before it finished."], "run_times": {"this_calculation": ["The learned potential PET-OMat, finite-difference Hessian to precondition DFT's relaxation, 2 runs: 12 s (24 atoms) and 13 s (12 atoms) on 4 vCPUs (AMD EPYC)."]}}], "notes_on_the_results": {"notes": ["The states at the Fermi level are averaged over about 0.1 eV. Its bands overlap so little that this average may be what gives it most of them, so they and the Sommerfeld coefficient are only rough.", "The relaxed crystal is itself among the listed phases, one from Alexandria.", "It has no gap, as the valence and conduction bands overlap, by at least 0.08 eV."]}, "run_times": {"relaxation_and_ground_state": ["The learned potential PET-OMat, first guess at the structure, which DFT may not use (12 atoms): 9 s on 4 vCPUs (AMD EPYC).", "r²SCAN single point, 7 runs (12 atoms): from 16 s (147 k-points, light settings) to 55 s (147 k-points, spin-polarised, light settings) on 4 vCPUs, summing to 4.0 min.", "r²SCAN single point, 22 runs (spin-polarised): from 9 s (24 atoms, 64 k-points, light settings) to 2.2 min (24 atoms, 180 k-points) on 16 vCPUs, summing to 12 min.", "r²SCAN relaxation, 6 runs (spin-polarised): from 22 s (12 atoms, 147 k-points, 4 steps) to 2.4 min (24 atoms, 90 k-points, 8 steps) on 16 vCPUs, summing to 4.8 min.", "r²SCAN single point with band energies, 3 runs (24 atoms, 180 k-points, spin-polarised): from 71 s (bands at 41 k-points) to 2.2 min (bands at 23 k-points) on 16 vCPUs, summing to 5.5 min.", "Together these used 6.3 vCPU-hours."]}}